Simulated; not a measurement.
{"property": "capture of carriers at a defect's level", "host": "4H-SiC", "formula": "SiC", "space_group": "P6_3mc", "defect": "P on a site of Si next to an interstitial O", "symbol": "P_Si–O_i", "level": "(+1/0)", "lies_on": "the quasi-cubic site of Si", "method": "Every value is calculated by DFT, and not measured, in our plane-wave PAW DFT code. Each is under its method's name: the screened hybrid HSE06; DD-r²SCAN, which is r²SCAN with a share of 1/ε∞ = 0.151 of unscreened exact exchange; the middle-range hybrid HISS; or plain r²SCAN, whose gap is too narrow. The cell has 160 sites, on r²SCAN's lattice, with a shifted 2×2×2 k-mesh and smooth cutoffs centred on 510 eV (HSE06 and HISS) and 540 eV (DD-r²SCAN and r²SCAN). Each charge's start came from a search of many sites, shapes and spins in r²SCAN and HSE06, on an earlier build. HSE06 relaxed those starts. To find two states that a downhill path joins, one charge's structure is then given the other charge and relaxed. Each method relaxed both states at those spins, and followed each along the line through the minima, with closed shells kept unpolarised. Lower electronic states were searched for at both minima's structures, and not at the other points. The points take a looser SCF tolerance than the default, which moved a test's energy by under 0.2 meV. Where the carrier leaves its orbital on the defect, the difference of the two curves is extended as a straight line. Levels have Kumagai and Oba's correction (Phys. Rev. B 89, 195205), and count from that method's own band edges. The ions beyond the cell are added, as a second vibration that a point charge displaces, to the relaxation energies, Huang–Rhys factors, light, barriers and cross-sections. Cross-sections follow Alkauskas, Yan and Van de Walle (Phys. Rev. B 90, 075202), on each method's anharmonic curves. All take HSE06's electron–phonon coupling with the bands within 26 meV of the edge, uncorrected for the cell's charge, and a point charge's Sommerfeld factor at HSE06's harmonic mean mass. That analysis is by our own code. There is no spin–orbit coupling, dispersion term, vibrational entropy or narrowing of the gap by vibrations.", "lab_check": {"result": "This kind missed most of the marks that were set before it was compared with measurements. Only its levels passed. The figures are HSE06's, mostly for Si, Ge and GaN, and no gate oxide or silicon nitride was checked.", "levels": "Passed in HSE06 and DD-r²SCAN, and missed in the other two. 55 of 57 were found, and missed by 0.13 eV on average (10% of the gap), and by up to 0.67. DD-r²SCAN's missed by 0.13, HISS's by 0.18 and r²SCAN's by 0.28. Differences within a host missed by 0.14 eV, which is 90% of their mean size, though those over 0.2 eV had the right sign in 93% of pairs. The only three in oxides (Ga₂O₃ and ZnO) were all about 0.4 eV too shallow (34 to 71% of their depth). HSE06's gaps of GaN and AlN are 8% too narrow, and the other hybrids' 5 to 16% too wide. Oxides' gaps may be further off.", "relaxation_energies": "Missed. 20 were too large by 0.17 eV on average (53% of the measured mean), as an offset and not a factor, and the other hybrids' were larger still. In GaN about 0.07 eV of that comes from how the measured ones are defined. Changes within a host were good to 28%, and those over 0.1 eV had the right sign in 96% of pairs. Ten phonon energies were 37% too low, largely as they leave out the ions beyond the cell.", "light": "Missed. All 16 energies were too low, by 0.45 eV on average (17%; DD-r²SCAN's missed by 12% and HISS's by 11%) and by up to 1.3 in ZnO, though changes over 0.2 eV within a host all had the right sign. Ten widths in GaN were within 11% on average, but their order was unreliable.", "cross_sections": "Missed badly. 30 of 44 got a value. The 16 that release under three times their relaxation energy were off by a median factor of 10, and by up to 10⁵. The other 14 were off by a median factor of about 6,000, and by up to 10¹⁰ or more, nearly all too low, as were all 7 at attractive centres.", "barriers": "Missed. The cross-sections' own had a value for only 11, which missed by 0.02 eV on average, or as much as their size. Of the 16 classical barriers on the curves, 8 were under 0.1 eV, and the rest were 0.12 to 2.3 eV. So a high barrier or a small cross-section here doesn't show that the real capture is slow."}, "known_error": "A random sample, of 69 levels of 25 defects, was repeated in HSE06 in a cell about twice as large, at one k-point. In gaps over 2 eV the levels moved by 0.3% of the gap on average, the relaxation energies by 1.5% of their mean and the barriers by 5% of theirs. In narrower gaps those were 1.3%, 7% and 27%, the last mostly in a few cases. Cross-sections typically moved under twofold, but at worst by over 10⁵ (in Ge). By the later, fuller set of those repeats, about one in nine distances between the minima, and one in seven Huang–Rhys factors, moved by 10% or more. Searching 26 crossings in all coordinates changed their barriers by about 20% of their mean, and lowered 5 by over 0.1 eV. In a small cell, VASP's HSE06 repeated 172 sums of the two relaxation energies to 0.3% of their mean in the wider gaps, and to 0.5% in the narrower. In one more it ended in another electronic state, and was 55% higher. A barrier that rests on an extended curve is rough. Searching 61 defects again, with three times the random moves, found a lower state at 7 of their 183 stable charges (4%).", "definitions": "Q is the mass-weighted distance along the straight line from the higher charge's minimum (x = 0) to the lower's (x = 1). A charge's relaxation energy is its energy at the other's structure above its own minimum. Its phonon energy is from the cell's curvature along Q about that minimum, and its Huang–Rhys factor counts the phonons in its relaxation. A barrier on the curves is the least classical energy at which the two states meet, with the carrier at its band's edge. Tunnelling or a crossing off the line can make a real activation energy far lower, and a repulsive centre's field adds to it. Marcus's is (released − λ)²/4λ, for the mean relaxation energy λ, where the two are within twofold. A capture is inverted if it releases more than the final charge's relaxation energy. Light's energies are vertical ones, between the level and that band's edge. They're given where they lie in the gap and both charges keep the carrier on the defect, and don't show that it glows. A width is at half height, for a Gaussian. It takes one vibration along the line for all those in the cell, and so is narrower than they would give wherever soft and stiff ones both take part. A cross-section is for direct capture by many phonons alone, into one final structure, and is the coefficient over √(3kT/m), with the density-of-states mass. It leaves out capture through excited or hydrogen-like states, other vibrations, Auger capture and light, so a real one can be far larger. The carrier is taken to be in its band, though many oxides trap holes by themselves. A host's atom between the sites, with an empty site beside it, has sometimes just swung aside by about 1 Å, with its bonds whole. A small v is a vacancy.", "notes_with_values_in_HSE06_unless_they_name_another_method": ["Some of these results are doubtful; see the notes after them."], "band_gap_eV": {"HSE06": 3.14, "DD-r²SCAN": 3.5, "HISS": 3.68, "r²SCAN": 2.61}, "level_above_valence_band_eV": {"HSE06": 3.03, "DD-r²SCAN": 3.16, "HISS": 3.51, "r²SCAN": 2.52}, "distance_between_the_minima_u½Å": {"HSE06": 0.73, "DD-r²SCAN": 0.88, "HISS": 0.85, "r²SCAN": 0.78}, "longest_move_of_an_atom_Å": {"HSE06": 0.08, "DD-r²SCAN": 0.09, "HISS": 0.09, "r²SCAN": 0.08}, "part_of_each_relaxation_energy_from_ions_beyond_the_cell_eV": 0.09, "states": [{"charge": 1, "net_spin_μB": 0, "structure_in_HSE06": "One P lies on a 4-fold site of Si, with 4 C at 1.78 to 1.82 Å. One O lies 0.95 Å from a 4-fold site of C, with 1 C at 1.38 Å and 2 Si at 1.60 to 2.01 Å. Those two atoms are 2.60 Å apart. Of the host's other atoms, these have drawn apart: Si–C from 1.90 to 2.78 Å.", "relaxation_energy_eV": {"HSE06": 0.35, "DD-r²SCAN": 0.49, "HISS": 0.48, "r²SCAN": 0.39}, "phonon_energy_meV": {"HSE06": 65, "DD-r²SCAN": 66, "HISS": 67, "r²SCAN": 64}, "Huang_Rhys_factor": {"HSE06": 4.8, "DD-r²SCAN": 6.8, "HISS": 6.6, "r²SCAN": 5.4}}, {"charge": 0, "net_spin_μB": 1, "structure_in_HSE06": "One P lies on a 4-fold site of Si, with 4 C at 1.78 to 1.82 Å. One O lies 0.98 Å from a 4-fold site of C, with 1 C at 1.39 Å and 2 Si at 1.64 to 2.00 Å. Those two atoms are 2.61 Å apart. Of the host's other atoms, these have drawn apart: Si–C from 1.90 to 2.82 Å.", "relaxation_is_a_rough_one_from_an_extended_curve_in": "HSE06, DD-r²SCAN, HISS and r²SCAN", "relaxation_energy_eV": {"HSE06": 0.23, "DD-r²SCAN": 0.33, "HISS": 0.29, "r²SCAN": 0.28}, "phonon_energy_meV": {"HSE06": 49, "DD-r²SCAN": 54, "HISS": 53, "r²SCAN": 50}, "Huang_Rhys_factor": {"HSE06": 3.6, "DD-r²SCAN": 5.2, "HISS": 4.6, "r²SCAN": 4.6}}], "electron_capture": {"reaction": "P_Si–O_i(+1) + e⁻ → P_Si–O_i(0)", "centre": "attractive", "energy_released_eV": {"HSE06": 0.11, "DD-r²SCAN": 0.34, "HISS": 0.17, "r²SCAN": 0.09}, "barrier_rests_on_an_extended_curve_in": "HSE06, DD-r²SCAN, HISS and r²SCAN", "barrier_on_the_curves_eV": {"HSE06": 0.02, "DD-r²SCAN": 0.0, "HISS": 0.02, "r²SCAN": 0.04}, "Marcus's_barrier_eV": {"HSE06": 0.03, "DD-r²SCAN": 0.0, "HISS": 0.03, "r²SCAN": 0.05}, "absorbed_light_that_frees_the_carrier_eV": {"HSE06": 0.47, "DD-r²SCAN": 0.83, "HISS": 0.65, "r²SCAN": 0.48}, "doubts_on_the_cross_section": "A value over 1.2e-13 cm² passes what s-wave scattering allows at 300 K, so it only shows that the capture is very fast.", "direct_multiphonon_cross_section_at_300_K_cm²": {"HSE06": 1.3e-13, "DD-r²SCAN": 2.8e-13, "HISS": 1.7e-13, "r²SCAN": 6.6e-14}, "its_range_among_the_hybrids_in_decades": 0.3, "in_HSE06": {"coupling_eV_per_u½Å": 0.13, "coupling_taken_at": "P_Si–O_i(0)", "Sommerfeld_factor_at_300_K": 9.5, "coefficient_at_300_K_cm³_per_s": 2.6e-06, "cross_section_cm²": {"150 K": 2.7e-13, "450 K": 8e-14}, "its_activation_energy_near_300_K_eV": -0.03}}, "hole_capture": {"reaction": "P_Si–O_i(0) + h⁺ → P_Si–O_i(+1)", "centre": "neutral", "energy_released_eV": {"HSE06": 3.03, "DD-r²SCAN": 3.16, "HISS": 3.51, "r²SCAN": 2.52}, "barrier_rests_on_an_extended_curve_in": "HSE06 and r²SCAN", "barrier_on_the_curves_eV": {"HSE06": "over 2.5", "DD-r²SCAN": "over 2.5", "HISS": "over 2.5"}, "Marcus's_barrier_eV": {"HSE06": "over 2.5", "DD-r²SCAN": "over 2.5", "HISS": "over 2.5", "r²SCAN": "over 2.5"}, "emitted_light_eV": {"HSE06": 2.68, "DD-r²SCAN": 2.67, "HISS": 3.03, "r²SCAN": 2.13}, "its_width_at_0_K_eV": {"HSE06": 0.43, "DD-r²SCAN": 0.48, "HISS": 0.49, "r²SCAN": 0.44}, "doubts_on_the_cross_section": "In HSE06 the capture releases over three times its relaxation energy, where one vibration gives far too little, and other routes usually take over.", "direct_multiphonon_cross_section_at_300_K_cm²": {"HSE06": "under 1e-24", "DD-r²SCAN": "under 1e-24", "HISS": "under 1e-24", "r²SCAN": "under 1e-24"}, "in_HSE06": {"coupling_eV_per_u½Å": 0.0099, "coupling_taken_at": "P_Si–O_i(0)", "Sommerfeld_factor_at_300_K": 1.0}}, "agreement_between_methods": {"the_level_lies": {"in the gap's upper half": "HSE06, DD-r²SCAN, HISS and r²SCAN"}, "the_lower_barrier_on_the_curves_is": {"the electron's": "HSE06, DD-r²SCAN, HISS and r²SCAN"}, "the_electron's_capture_is": {"not inverted": "HSE06, HISS and r²SCAN", "inverted": "DD-r²SCAN"}, "the_hole's_capture_is": {"inverted": "HSE06, DD-r²SCAN, HISS and r²SCAN"}, "range_of_λ_among_the_hybrids_as_percent_of_its_mean": 32}, "atoms_in_HSE06": {"orbital_that_takes_the_carrier": "By Löwdin's projections at x = 0.5 and one k-point, which can make like atoms differ, it has 17% on Si1 (mostly p), and 25% on the half of the atoms that is furthest from the defect.", "bonds_and_near_distances_that_change_most_Å_from_+1_to_0": ["Si1–O1 1.603 → 1.643", "Si7–C8 1.861 → 1.891", "Si6–C7 1.861 → 1.891", "Si4–C5 1.891 → 1.867", "Si3–C5 1.894 → 1.870", "Si5–C6 1.890 → 1.866"], "columns": "atom | place at x = 0, in Å from the defect's middle | move to x = 1, in Å | moments at x = 0 and 1, in μB | Bader charges likewise", "nearest_atoms": ["O1 | 1.01 -0.28 -0.77 | 0.01 0.00 -0.03 | 0.00 0.01 | -1.50 -1.49", "P1 | -1.01 0.28 0.77 | 0.00 0.00 -0.01 | 0.00 0.01 | 2.62 2.62", "C1 | 0.51 -0.61 0.48 | -0.01 0.00 -0.04 | 0.00 0.01 | -1.38 -1.41", "Si1 | 0.65 -0.60 -2.30 | 0.01 0.00 -0.08 | 0.00 0.16 | 2.98 2.77", "C2 | -0.97 0.28 2.56 | 0.00 0.00 -0.01 | 0.00 0.00 | -2.65 -2.65", "C3 | -2.42 -0.58 0.05 | -0.01 0.00 0.00 | 0.00 0.00 | -2.61 -2.62", "C4 | -0.93 1.95 0.05 | 0.00 0.01 0.00 | 0.00 0.01 | -2.58 -2.59", "Si2 | 2.17 0.29 0.77 | -0.01 -0.01 -0.03 | 0.00 0.00 | 2.90 2.90", "C5 | 2.22 0.30 -2.69 | 0.04 0.02 0.02 | 0.00 0.03 | -2.85 -2.88", "Si3 | 2.16 2.02 -1.89 | 0.01 0.00 0.00 | 0.00 0.02 | 2.84 2.85", "C6 | 0.60 -2.42 -2.58 | 0.00 -0.02 0.02 | 0.00 0.03 | -2.88 -2.94", "Si4 | 3.67 -0.61 -1.90 | 0.00 0.01 0.00 | 0.00 0.02 | 2.84 2.84", "Si5 | 2.14 -3.27 -1.88 | -0.01 0.00 0.01 | 0.00 0.02 | 2.85 2.85", "Si6 | -0.96 0.28 -4.48 | 0.03 -0.02 0.03 | 0.00 0.06 | 2.88 2.85", "Si7 | 0.61 -2.42 -4.46 | 0.00 0.04 0.03 | 0.00 0.06 | 2.87 2.85", "C7 | -2.49 1.17 -5.05 | 0.01 -0.01 0.01 | 0.00 0.01 | -2.86 -2.86", "C8 | 0.61 -4.19 -5.04 | 0.00 0.01 0.01 | 0.00 0.01 | -2.86 -2.86"]}, "curves_in_HSE06": {"columns": "x | Q in u½Å | the cell's energy in eV above its own minimum, of P_Si–O_i(+1) | of P_Si–O_i(0). Brackets mark a point that the curve leaves out, as one charge's electrons are changing their state there or before it, and a dash one that wasn't obtained.", "points": ["-3.10 | -2.25 | 2.602 | –", "-2.28 | -1.66 | 1.401 | –", "-1.49 | -1.09 | 0.601 | –", "-0.72 | -0.53 | 0.141 | (0.295)", "0.00 | 0.00 | 0.000 | (0.107)", "0.25 | 0.18 | 0.017 | 0.076", "0.50 | 0.36 | 0.066 | 0.035", "0.75 | 0.55 | 0.149 | 0.009", "1.00 | 0.73 | 0.265 | 0.000", "1.99 | 1.45 | 1.043 | 0.170", "2.82 | 2.05 | 2.074 | 0.631", "3.63 | 2.64 | 3.407 | 1.416", "4.47 | 3.26 | (5.110) | 2.610"]}, "host_crystal": {"primitive_cell_Å": ["3.0779 0.0000 0.0000", "-1.5390 2.6655 0.0000", "0.0000 0.0000 10.0772"], "supercell_matrix": [[0, 4, 0], [2, -1, -1], [-5, -2, 0]], "nearest_image_Å": 12.3, "means_over_directions_in_r²SCAN": {"optical_permittivity": 6.64, "static_permittivity": 10.0, "mean_longitudinal_optical_phonon_meV": 121}, "masses_of_one_band_and_valley_in_HSE06": {"electron": {"density_of_states": 0.35, "harmonic_mean": 0.34}, "hole": {"density_of_states": 1.6, "harmonic_mean": 0.68}}}, "notes_on_the_results": {"notes_with_values_in_HSE06_unless_they_name_another_method": ["This P_Si–O_i(0) lies 0.09 eV above the lowest that was found at that charge, which lies on the hexagonal site of Si. The level between the two charges' lowest states, which needs a change of site, is at 2.94 eV from the valence band's edge.", "P_Si–O_i(0) is never the lowest charge (a negative U), by at least 0.66 eV: +1 and -1 are equal at 2.27 eV from the valence band's edge, though their lowest states and its own aren't all on one kind of site."]}, "run_times": ["HSE06 relaxation and search for lower electronic states in our DFT code, 4 runs (161 atoms): 31 to 53 s each on one H100.", "HSE06 in our DFT code: both charges' relaxations, the points of both curves, and the searches for lower electronic states (161 atoms): 188 s on one H100.", "HSE06 relaxation of the perfect supercell, and band edges in the primitive cell, in our DFT code (160 atoms): 17 s on one H200.", "HSE06 electron–phonon couplings with the band edges in our DFT code (161 atoms): 103 s on one H100.", "DD-r²SCAN in our DFT code: both charges' relaxations, the points of both curves, and the searches for lower electronic states (161 atoms): 253 s on one H100.", "DD-r²SCAN relaxation of the perfect supercell, and band edges in the primitive cell, in our DFT code (160 atoms): 22 s on one H200.", "HISS in our DFT code: both charges' relaxations, the points of both curves, and the searches for lower electronic states (161 atoms): 239 s on one H100.", "HISS relaxation of the perfect supercell, and band edges in the primitive cell, in our DFT code (160 atoms): 24 s on one H200.", "r²SCAN in our DFT code: both charges' relaxations, the points of both curves, and the searches for lower electronic states (161 atoms): 1,166 s on 32 vCPUs (Intel Xeon 6975P-C).", "r²SCAN relaxation of the perfect supercell, and band edges in the primitive cell, in our DFT code (160 atoms): 27 s on 32 vCPUs (AMD EPYC)."]}